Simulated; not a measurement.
{"formula": "La4CO3", "space_group": "P2/c", "property": "optical response and colour of a metal", "method": {"name": "r²SCAN", "program": "dft", "known_error": "In our tests on 21 metals, its reflectance near 633 nm missed the measured one by 4 percentage points in the median, but by 19 to 28 in copper, TiN and AuAl₂, and in an earlier test by 38 in VN."}, "notes": ["The spectrum is that of independent particles, without local fields or spin–orbit coupling. The free electrons' damping isn't calculated, but taken as 0.1 eV. The transitions between bands are smeared by 0.1 eV, and their lifetimes, which would smooth peaks and dips, are left out.", "A reflectance is a flat surface's at normal incidence, and the colour is that of its mirror reflection in daylight. They and ε are means over polarisations. The film is free-standing and has that mean ε, and the sunlight is AM1.5G. The sphere is far smaller than the wavelength, and a value for a range is a mean over photon energy. The dip is the lowest clear local minimum from 390 to 750 nm, and its place is only rough.", "r²SCAN misplaces the f levels of La, so the transitions from or to them are unreliable.", "The lowest plasmon is taken as the first energy at which ε₁ rises through zero with an ε₂ under 2, or under 5 if that zero is sharp. The strongest peak of energy loss can lie far higher. Over 8 eV ε₁ often grazes zero, so the plasmon can be many eV wide, and another zero could have counted. Its energy hasn't been tested against measurement."], "values": {"unscreened_plasma_energy_of_free_electrons_eV": 4.55, "least_unscreened_plasma_energy_over_polarisations_eV": 4.25, "polarisation_of_plasmon_and_onset": "in the direction in which the crystal conducts best", "lowest_plasmon_eV": 12.08, "interband_onset_eV": null, "reflectance_percent": {"450 nm": 14, "550 nm": 23, "633 nm": 25, "650 nm": 25}, "permittivity_at_633_nm": {"ε1": 0.45, "ε2": 3.8}, "dip_in_reflectance": {"wavelength_nm": 420, "reflectance_percent": 11}, "interband_ε2": {"0.5 eV": 8.3, "0.75 eV": 3.1, "1 eV": 1.6, "1.25 eV": 0.93, "1.5 eV": 1.4, "2 eV": 3.6, "3 eV": 2.0, "5 eV": 2.8}, "colour_CIELAB": {"L*": 55, "a*": -4, "b*": 16, "C*": 16}, "sunlight_absorbed_by_an_opaque_piece_percent": 50, "daylight_through_a_10_nm_film_percent": 67, "width_of_hyperbolic_range_eV": 0.0, "absorption_of_a_small_sphere_in_water_um2_per_um3": {"400 to 700 nm": 25, "700 to 1350 nm": 26}, "mean_interband_ε2_from_800_to_2500_nm": 2.4}, "structure": {"cell": {"a": 6.415, "b": 7.425, "c": 6.444, "beta": 109.51}, "sites": [["La", "4g", 0.2495, 0.1237, 0.0005], ["La", "4g", 0.2488, 0.3737, 0.4979], ["C", "2e", 0, 0.1344, 0.25], ["O", "2e", 0, 0.6218, 0.25], ["O", "2f", 0.5, 0.3775, 0.25], ["O", "2f", 0.5, 0.8699, 0.25]], "relaxed_in": "r²SCAN", "starting_structure": "a guess, made by putting other elements into another crystal's structure, and relaxing or resizing it with learned potentials"}, "ground_state": {"method": "r²SCAN", "program": "dft", "energy_above_hull_meV_per_atom": 3, "magnetic_order": "none"}, "notes_on_the_results": {"notes": ["The free electrons' plasma energy is 4.55 eV (4.8 nearly perpendicular to the bc plane, 4.6 at 8° from c and 4.2 along b). The plasmon is given for light polarised in the direction in which the crystal conducts best. That polarisation's ε₁ first rises through zero at 1.84 eV, but with an ε₂ of 3.5 that is too damped to count as a plasmon. With such a loss a zero counts only if its width is under a fifth of its energy, and this one's width is 1.27 eV. The lowest zero that is sharp, or has little loss, is the plasmon at 12.08 eV.", "Up to 8 eV, the mean ε₂ of the transitions between bands has local peaks of 3.8 at 2.2 eV and 4.1 at 4.1 eV. For light polarised in the direction in which the crystal conducts best, the ε₂ of the transitions between bands is already over 1 at 0.3 eV, the lowest energy that is looked at, so no onset is given. But it falls under 1 higher up. Counting only energies below 5 eV, it stays there longest from 1.15 eV, and that stretch ends at 1.42 eV. A clear window, in which it stays under 1 just above the plasmon, is looked for only where the plasmon lies under 5 eV.", "Between 0.5 and 5 eV, a small sphere of it in water absorbs with its most prominent peak at 1.49 eV, where its cross-section for each volume is 80 μm² per μm³ and ε is −3.7 + 1.9i for the polarisation that absorbs most. The sphere's plasmon needs ε₁ near −3.5 and a small ε₂."]}, "run_times": {"this_property": ["r²SCAN single point with independent-particle optics (16 atoms, 192 k-points, 48-point k-mesh for the optics, 249 bands, k·p interpolation between the k-points): 64 s on 16 vCPUs (AMD EPYC)."]}}